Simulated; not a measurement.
{"formula": "Cr2F7", "space_group": "Imma", "property": "band gap", "method": {"name": "HSE06, without phonons or spin–orbit coupling", "program": "dft", "known_error": "In our tests on 44 magnetic insulators of 3d metals, HSE06 missed the measured gap, mostly an edge of absorption, by 0.7 eV on average, and was usually too wide."}, "notes": ["Whether the gap is direct is judged in the zone of the magnetic cell, which is twice as large as the crystal's primitive cell and folds its bands.", "Excitations within a partly filled d shell can absorb light far below this gap.", "The remaining notes are on the crystal's structure and ground state.", "r²SCAN+U can choose the wrong magnetic order, or give one to a crystal that really has none."], "caution": "The crystal's structure or ground state is in some doubt; see the notes after the results.", "structure": {"cell": {"a": 7.162, "b": 10.532, "c": 6.381}, "sites": [["Cr", "4a", 0, 0, 0], ["Cr", "4c", 0.25, 0.25, 0.25], ["F", "4e", 0, 0.25, 0.3508], ["F", "8h", 0, 0.0372, 0.7345], ["F", "16j", 0.1863, 0.1235, 0.047]], "relaxed_in": "r²SCAN+U (U = 1 eV on Cr)", "starting_structure": "a guess, made by putting other elements into another crystal's structure, and relaxing or resizing it with learned potentials"}, "values": {"band_gap_eV": 3.03, "gap_type": "direct", "least_direct_gap_eV": 3.03, "sizes_of_the_largest_moments_within_atomic_spheres_μB": {"Cr": 2.42}}, "ground_state": {"method": "r²SCAN+U", "program": "dft", "energy_above_hull_meV_per_atom": 26, "band_gap_eV": 1.02, "magnetic_order": "antiferromagnetic"}, "notes_on_the_results": {"notes": ["The remaining notes are on the crystal's structure and ground state.", "Another structure of this formula, one built by analogy with a form of Mn₂F₇, in space group P2_1, lies 19 meV per atom below the crystal."]}, "run_times": {"this_property": ["HSE06 single point with band energies (36 atoms, 18 k-points, bands at 6 k-points, spin-polarised): 2.9 min on 16 vCPUs (AMD EPYC)."]}}